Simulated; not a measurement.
{"formula": "CsUWO6", "space_group": "Imma", "property": "magnetic ground state among collinear orders", "method": {"name": "r²SCAN+U (U = 1 eV on uranium and 3 eV on W)", "program": "dft", "known_error": "On oxides and halides of Ce and uranium we have tested it on only two measured magnets, which are too few to give its error."}, "notes": ["The moments are spins alone, and a site's is that within a sphere whose radius is about 0.4 of its atom's shortest bond.", "The values with spin–orbit coupling rest on a further run, with no atom moved and the spins started along c. All the others leave it out. A small change in an actinide's spin doesn't show that the coupling matters little.", "The moments on uranium are the spins alone, without the orbital moment, which opposes the spin and is usually as large or larger. The real moments on uranium, and their order, may be quite different, or they may vanish.", "In our tests on UO₂, CeO₂ and CeF₃, the gap in r²SCAN+U was about 1 to 3 eV too narrow (against the measured gaps in Chen and Kaltsoyannis, J. Phys. Chem. C 126, 11426, 2022; Lukens et al., Chemical Science, 2023; and Itoh et al., Journal of Luminescence, 2009).", "With spin–orbit coupling a gap in r²SCAN+U is usually too narrow, so it needn't be nearer the real one than the gap without."], "caution": "Some of these results are doubtful; see the notes after them.", "values": {"magnetic_order": "antiferromagnetic", "kind_of_order_is_decided_in_this_method": true, "net_moment_μB_per_formula_unit": 0.0, "site_moments_μB": {"U": [0.9, -0.9]}, "with_spin_orbit": {"sizes_of_spin_moments_μB": {"U": 0.83}}, "without_it_on_the_same_k_points": {"sizes_of_spin_moments_μB": {"U": 0.9}}, "list_of_orders": [{"order": "the ground state's order (spins opposed in all of the U–U pairs at 3.91 Å, none at 6.57 Å and none at 7.43 Å)", "energy_meV_per_magnetic_atom": -4.4}, {"order": "spins opposed in all of the U–U pairs at 3.91 Å, half at 6.57 Å and all at 7.43 Å", "energy_meV_per_magnetic_atom": -4.2}, {"order": "spins opposed in all of the U–U pairs at 3.91 Å, all at 6.57 Å and none at 7.43 Å", "energy_meV_per_magnetic_atom": -3.9}, {"order": "spins opposed in half of the U–U pairs at 3.91 Å, half at 6.57 Å and all at 7.43 Å", "energy_meV_per_magnetic_atom": -2.2}, {"order": "parallel spins", "energy_meV_per_magnetic_atom": 0}]}, "structure": {"cell": {"a": 7.43, "b": 7.823, "c": 10.841}, "sites": [["Cs", "4e", 0, 0.25, 0.6166], ["U", "4a", 0, 0, 0], ["W", "4c", 0.25, 0.25, 0.25], ["O", "4e", 0, 0.25, 0.295], ["O", "4e", 0, 0.25, 0.9242], ["O", "16j", 0.2052, 0.0768, 0.13]], "relaxed_in": "r²SCAN+U (U = 1 eV on uranium and 3 eV on W)", "starting_structure": "a calculated one from the Alexandria database"}, "ground_state": {"method": "r²SCAN+U", "program": "dft", "energy_above_hull_meV_per_atom": 0}, "notes_on_the_results": {"notes": ["By their coarse meshes of k-points, the list's energies can be several meV off.", "Spins are opposed in all of the U–U pairs at 3.91 Å. The spins form alternating (010) layers, 3.9 Å apart.", "This is the lowest state found from nine collinear starts. The list's distances and energies, per U, are from rougher runs with fewer k-points, on the structure relaxed from parallel spins. With the full k-points, and relaxed only where that promised a gain, this state lies 4.5 meV per U below parallel spins. Relaxing this order promised next to no gain, so its structure is the one to which the parallel start relaxed. The list leaves out further states, from −2.2 up.", "The electrons with a U may settle in several states, and this is the lowest that a search found in this cell.", "The ground state's band edges weren't searched for again with spin–orbit coupling, so its gap with that may be too wide."]}}